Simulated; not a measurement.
{"formula": "FeTaO4", "space_group": "Cmm2", "property": "band gap", "method": {"name": "HSE06, without phonons or spin–orbit coupling, but for the values that name the coupling", "program": "dft", "known_error": "In our tests on 44 magnetic insulators of 3d metals, HSE06 missed the measured gap, mostly an edge of absorption, by 0.7 eV on average, and was usually too wide."}, "notes": ["The least direct gap is taken within one spin.", "HSE06's band edges were sought on its k-mesh, at points where the ground state's bands lie at or near their edges, and where its own levels pointed to a narrower gap. So a place that symmetry doesn't fix is usually taken from those bands, and is only rough.", "Excitations within a partly filled d shell can absorb light far below this gap.", "That is with the moments along c, and is only an estimate, since a magnet's band edges may be other states in the two methods.", "Coordinates of k are in the reciprocal axes of the conventional cell.", "The remaining notes are on the crystal's structure and ground state.", "r²SCAN+U can choose the wrong magnetic order, or give one to a crystal that really has none."], "caution": "The crystal's structure or ground state is in some doubt; see the notes after the results.", "values": {"band_gap_eV": 3.38, "gap_type": "between opposite spins", "valence_top_at": "near k = (0, 0.49, 0.5)", "conduction_bottom_at": "zone-boundary point k = (0.5, 0.5, 0.5)", "least_direct_gap_eV": 3.43, "least_direct_gap_at": "Γ", "band_gap_with_spin_orbit_eV": 3.38, "sizes_of_the_largest_moments_within_atomic_spheres_μB": {"Fe": 4.05}}, "measured": ["Measured on FeTaO4 (P42/mnm): ordered moment 2.96 μB (for Fe, 77 K)."], "structure": {"cell": {"a": 6.588, "b": 6.646, "c": 9.163}, "sites": [["Fe", "2a", 0, 0, 0], ["Fe", "2a", 0, 0, 0.3242], ["Fe", "2b", 0, 0.5, 0.4948], ["Ta", "2a", 0, 0, 0.6532], ["Ta", "2b", 0, 0.5, 0.1744], ["Ta", "2b", 0, 0.5, 0.8337], ["O", "4d", 0.1985, 0, 0.5007], ["O", "4d", 0.1984, 0, 0.8253], ["O", "4d", 0.2004, 0, 0.1602], ["O", "4e", 0, 0.3007, 0.6689], ["O", "4e", 0, 0.3021, 0.3271], ["O", "4e", 0, 0.3067, 0.9946]], "relaxed_in": "r²SCAN+U (U = 2.5 eV on Fe)", "starting_structure": "a calculated one from the Alexandria database"}, "ground_state": {"method": "r²SCAN+U", "program": "dft", "energy_above_hull_meV_per_atom": 17, "band_gap_eV": 2.38, "band_gap_with_spin_orbit_eV": 2.37, "magnetic_order": "ferrimagnetic", "kind_of_order_is_decided_in_this_method": false}, "notes_on_the_results": {"notes": ["The valence top is in the majority spin, and the conduction bottom in the other.", "Spin–orbit coupling doesn't change the gap in r²SCAN+U on this structure, and so is taken not to change HSE06's.", "The remaining notes are on the crystal's structure and ground state.", "The crystal lies 17 meV per atom above another structure of this formula, one from the Materials Project in space group P2/c.", "The magnetic order is undecided, since the lowest states are too close to rank with confidence.", "The gap depends on the order: in r²SCAN+U and on the same k-points, another state, with opposed spins and no net moment, has a gap that is 0.10 eV wider."]}, "run_times": {"this_property": ["HSE06 single point with band energies (18 atoms, 75 k-points, bands at 7 k-points, spin-polarised): 55 s on 16 vCPUs (AMD EPYC)."]}}